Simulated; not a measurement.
{"formula": "Ti4Zn3Ga", "space_group": "Pmmm", "property": "surface energy and work function", "of": {"face": "(0 0 1)", "terminations": ["TiGa, with TiZn at 2.00 Å beneath it as cut", "TiZn, with TiZn at 1.98 Å and TiZn at 3.96 Å beneath it as cut"]}, "method": {"name": "r²SCAN on a slab", "program": "dft", "known_error": "In our r²SCAN tests on four faces of Fe and Ni, work functions were 0.25 to 1.0 eV too low, and Fe's mean surface energy matched measurement; other magnets' are untested."}, "notes": ["Those differ slightly, which adds to the error of any difference between the runs, and can by itself fail a check.", "The slab was started in the crystal's magnetic order, and no other was tried at the face.", "The surface stress is rough: in our test on one face of a metal, it went from 0.8 to 1.9 N/m with the mesh and the thickness.", "The moments are sizes, for each element's outermost atoms, however deep those lie. Each is within a sphere whose radius is about 0.4 of its atom's shortest bond, so a change in that bond at the face changes the value by that alone.", "The cut breaks 12.9 Ti–Ga (2.79 Å), 12.9 Ti–Ti (2.82 Å), 12.9 Ti–Zn (2.80 Å) and 12.9 Zn–Ga (2.83 Å) bonds per nm², for the two new faces together.", "The slab's two sides differ, so its energy and stress are their means, and any pair of numbers is in the order of the terminations.", "The slab is bare and stoichiometric. A learned potential (PET-OMat) chose its cut and starting positions, from which r²SCAN relaxed it, with its middle held. A reconstruction may have been missed, and no other thickness was tried.", "The remaining notes are on the crystal's structure and ground state.", "r²SCAN can give a metal moments that are too large, or that the real one lacks, and can choose the wrong order."], "values": {"mean_surface_energy_J_per_m2": 1.75, "work_function_eV": [4.1, 3.98], "mean_tensile_surface_stress_averaged_over_directions_N_per_m": 2.1, "outer_atoms_move_out_from_slab_middle_A": [{"Ti": -0.01, "Ga": -0.01}, {"Zn": -0.05, "Ti": -0.03}], "moment_within_spheres_of_topmost_atoms_μB": [{"Ti": 0.9}, {"Ti": 1.05}], "their_moment_within_spheres_in_the_crystal_μB": [{"Ti": 0.82}, {"Ti": 0.78}]}, "structure": {"cell": {"a": 3.901, "b": 3.979, "c": 7.958}, "sites": [["Ti", "1a", 0, 0, 0], ["Ti", "1c", 0, 0, 0.5], ["Ti", "2r", 0, 0.5, 0.2497], ["Zn", "1f", 0.5, 0.5, 0], ["Zn", "2s", 0.5, 0, 0.2473], ["Ga", "1h", 0.5, 0.5, 0.5]], "relaxed_in": "r²SCAN", "starting_structure": "a calculated one from the Alexandria database", "slab": {"atoms": 32, "thickness_A": 15.9, "surface_cell": {"a": 3.98, "b": 7.8, "gamma": 90.0}}}, "ground_state": {"method": "r²SCAN", "program": "dft", "energy_above_hull_meV_per_atom": 8, "magnetic_order": "antiferromagnetic"}, "run_times": {"this_property": ["The learned potential PET-OMat, first guess at the structure, which DFT may not use (16 atoms): 10 s on 4 vCPUs (AMD EPYC).", "The learned potential PET-OMat, screening and relaxations of candidate slabs, 3 runs (at most 96 atoms): from 25 s (1 face) to 56 s (12 faces) on 16 vCPUs (Intel Xeon), summing to 1.8 min.", "r²SCAN relaxation in a fixed cell, 2 runs (spin-polarised, cell with vacuum, 4 steps): 58 s (48 atoms, 25 k-points) and 90 s (32 atoms, 50 k-points) on 16 vCPUs.", "r²SCAN single point, 3 runs (spin-polarised): from 69 s (16 atoms, 833 k-points) to 5.8 min (32 atoms, 98 k-points, cell with vacuum) on 4 vCPUs, summing to 8.3 min.", "r²SCAN single point (48 atoms, 49 k-points, spin-polarised, cell with vacuum): 8 s on one H100 GPU.", "r²SCAN single point, 2 runs (spin-polarised): 36 s (16 atoms, 882 k-points) and 2.6 min (32 atoms, 98 k-points, cell with vacuum) on 16 vCPUs.", "r²SCAN relaxation in a fixed cell (32 atoms, 50 k-points, spin-polarised, cell with vacuum, 4 steps): 8.8 min on 16 vCPUs (AMD EPYC).", "Together these used 4.9 vCPU-hours and 8 s of an H100.", "These runs were for 3 cuts of its faces together."]}}